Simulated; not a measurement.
{"material": "amorphous Al₇₆Hf₁₅Si₉ oxide", "family": "amorphous high-κ oxides", "design": {"base": "Al", "second": "Hf", "second_percent": 15, "third": "Si", "third_percent": 9, "fourth": null, "fourth_percent": 0, "nitrogen": 0}, "nominal_atomic_percent": {"Al": 29.01, "Hf": 5.73, "O": 61.83, "Si": 3.44}, "method": "One cell of this glass, which learned potentials quenched from the melt and DFT then relaxed. One cell's values scatter about the glass's. Springs kept the hot anions from pairing. So fast a quench leaves more disorder than a real glass has, and the composition may really crystallise or unmix. VASP then calculated the cells in r²SCAN+rVV10 at one k-point, without spin. A cell counts as relaxed if no force is over 0.15 eV/Å. A learned potential proposes how the ions follow a strain or a field, and directions in which it slides are pinned. That can leave one cell's modulus a fifth too high. The moduli are Voigt's averages, an upper bound. Neighbours are counted within 1.32 times the cation's usual distance to its three nearest anions, and their means are over the cations. The mean bond length averages each kind of bond's median. The formation energy is from the elements' crystals and molecules, whose runs had their own cutoff and k-meshes, with no correction. The electrons' responses are plain r²SCAN's. The spectrum is of independent electrons on a finer mesh, with the empty bands raised by HSE06's shift. Tauc's line is fitted where α is 30,000 to 200,000 per cm, and no gap is given where it ends well below the cells' lowest transitions. The index is at 633 nm, from ε∞ in a finite field, with that spectrum's dispersion.", "check_against_measurements": {"summary": "Against measurements on dense films and bulk glasses of oxides and oxynitrides, this method's mean error, and its root-mean-square error in a change, were: density 1% low and 5% (45 cases); Young's modulus 18% low and 21% (29 cases); index 1% high and 3% (34 cases); dielectric constant κ 3% low and 37% (76 cases); Tauc gap 13% low and 23% (31 cases, and 1 with no value). Over amorphous materials of all sorts, they were 1% high and 2% for 50 bond lengths, and 1% high and 13% for 53 coordination numbers. No formation energy or thermal conductivity was compared.", "properties": {"density": {"bar": "met", "least_change_taken_as_resolved": "12%"}, "Young's modulus": {"bar": "missed, with an error in a change of 21% (23% among films), against a bar of 11% and 64% for predicting no change", "least_change_taken_as_resolved": "26%"}, "refractive index": {"bar": "missed, with an error in a change of 4.1% among films, against a bar of 3.5% and 19% for predicting no change", "least_change_taken_as_resolved": "7%"}, "dielectric constant κ": {"bar": "missed, with an error in a change of 37% (45% among films), against a bar of 15% and 90% for predicting no change", "least_change_taken_as_resolved": "57%"}, "Tauc gap": {"bar": "missed, with an error in a change of 23%, against a bar of 9% and 39% for predicting no change", "least_change_taken_as_resolved": "26%"}, "mean bond length": {"bar": "missed, with an error in a change of 2.7% among films, against a bar of 2% and 22% for predicting no change", "least_change_taken_as_resolved": "4%"}, "mean coordination number": {"bar": "missed, with an error in a change of 13% (15% among films), against a bar of 10% and 69% for predicting no change", "least_change_taken_as_resolved": "17%"}}}, "atoms_in_the_cell": {"Al": 28, "Hf": 5, "O": 60, "Si": 4}, "density_g_per_cm3": 4.109, "youngs_modulus_gpa": 120.044, "mean_coordination": 4.811, "mean_bond_length_angstrom": 1.846, "formation_energy_ev_per_atom": -3.23, "static_dielectric_constant": 10.213, "refractive_index": 1.723, "tauc_gap_ev": 5.631, "bulk_modulus_gpa": 96.831, "shear_modulus_gpa": 46.407, "electronic_dielectric_constant": 2.917, "hse06_gap_between_levels_at_gamma_ev": 4.824, "failures": [], "structure_from_the_learned_potential": {"cubic_cell_side_angstrom": 10.344, "positions_angstrom": {"Al": [[2.516, 2.607, 1.339], [1.876, 6.813, 5.043], [5.309, 5.913, 1.99], [3.039, 5.158, 7.458], [3.897, 7.365, 8.784], [1.707, 1.278, 5.562], [7.404, 1.081, 1.618], [1.279, 10.268, 0.549], [6.366, 0.043, 9.012], [6.002, 0.998, 4.387], [4.903, 2.868, 2.706], [3.102, 0.006, 8.238], [9.265, 9.211, 1.267], [1.27, 7.839, 7.432], [2.289, 7.852, 1.875], [10.024, 3.258, 1.211], [1.583, 2.187, 8.626], [2.209, 5.171, 2.322], [4.594, 2.065, 10.174], [6.763, 9.412, 6.287], [7.108, 4.322, 0.546], [9.841, 6.182, 0.872], [1.542, 4.758, 9.598], [6.941, 2.961, 8.404], [6.922, 7.606, 0.024], [8.871, 5.538, 8.527], [9.356, 1.498, 9.601], [3.58, 9.078, 4.225]], "Hf": [[5.314, 6.461, 5.593], [4.597, 9.547, 0.872], [7.04, 8.36, 3.449], [8.959, 1.057, 6.603], [0.318, 9.194, 4.102]], "O": [[7.703, 1.318, 8.602], [1.495, 4.208, 0.973], [3.697, 7.489, 5.119], [6.414, 1.741, 2.885], [9.836, 10.287, 10.336], [1.85, 7.894, 3.634], [0.185, 2.834, 9.845], [10.259, 8.196, 8.469], [4.66, 6.399, 7.502], [3.04, 2.81, 9.921], [6.255, 0.472, 0.445], [5.678, 9.825, 7.49], [2.585, 8.904, 0.414], [3.736, 8.951, 2.516], [2.558, 1.279, 7.111], [0.793, 8.173, 5.779], [5.371, 9.7, 4.354], [8.537, 2.16, 0.847], [8.409, 9.37, 7.09], [5.003, 2.457, 4.704], [8.136, 2.954, 6.691], [4.471, 0.492, 9.314], [6.366, 5.989, 0.52], [1.871, 6.265, 6.742], [5.971, 6.586, 3.52], [1.389, 1.349, 1.532], [6.729, 7.838, 5.57], [8.829, 5.521, 6.811], [1.849, 0.536, 9.334], [8.72, 7.564, 0.903], [7.32, 0.533, 5.396], [4.032, 4.577, 5.955], [3.262, 3.658, 2.656], [7.858, 4.273, 9.13], [5.543, 2.83, 7.333], [7.651, 9.174, 9.521], [8.117, 10.007, 2.352], [8.952, 8.19, 3.896], [2.851, 5.959, 9.183], [5.124, 8.164, 9.759], [1.051, 6.542, 1.601], [1.216, 2.93, 5.297], [5.869, 4.191, 2.055], [10.267, 1.44, 7.947], [3.557, 6.32, 1.962], [6.197, 8.373, 1.594], [10.325, 5.685, 9.515], [10.336, 0.558, 5.255], [6.005, 3.062, 9.974], [0.531, 9.219, 2.008], [7.908, 7.02, 8.724], [4.184, 1.616, 1.536], [2.421, 10.326, 4.619], [0.222, 3.219, 2.862], [9.24, 4.261, 4.665], [6.562, 4.577, 5.57], [1.413, 5.282, 4.061], [2.828, 8.598, 7.956], [8.87, 4.72, 1.217], [1.861, 3.911, 8.034]], "Si": [[0.456, 3.886, 4.266], [8.251, 4.371, 5.9], [8.684, 8.452, 8.436], [5.243, 3.506, 5.938]]}}, "structure_relaxed_by_dft": {"cubic_cell_side_angstrom": 10.321, "positions_angstrom": {"Al": [[2.503, 2.6, 1.361], [1.858, 6.79, 5.033], [5.299, 5.917, 1.986], [3.037, 5.145, 7.445], [3.884, 7.341, 8.792], [1.699, 1.274, 5.543], [7.396, 1.08, 1.616], [1.298, 10.228, 0.525], [6.347, 0.048, 9.002], [5.986, 0.989, 4.367], [4.9, 2.87, 2.699], [3.116, 0.002, 8.206], [9.256, 9.183, 1.265], [1.276, 7.817, 7.418], [2.253, 7.858, 1.865], [9.989, 3.267, 1.208], [1.584, 2.177, 8.58], [2.205, 5.177, 2.32], [4.569, 2.089, 10.144], [6.76, 9.393, 6.285], [7.083, 4.324, 0.544], [9.817, 6.168, 0.868], [1.542, 4.699, 9.59], [6.933, 2.96, 8.381], [6.893, 7.604, 0.025], [8.861, 5.53, 8.497], [9.344, 1.493, 9.574], [3.576, 9.05, 4.215]], "Hf": [[5.299, 6.444, 5.588], [4.583, 9.541, 0.879], [7.031, 8.326, 3.453], [8.935, 1.059, 6.583], [0.329, 9.178, 4.089]], "O": [[7.691, 1.318, 8.584], [1.461, 4.189, 1.007], [3.683, 7.469, 5.108], [6.406, 1.745, 2.876], [9.827, 10.257, 10.305], [1.835, 7.861, 3.627], [0.2, 2.834, 9.819], [10.251, 8.178, 8.464], [4.645, 6.374, 7.499], [3.013, 2.84, 9.916], [6.247, 0.457, 0.457], [5.66, 9.821, 7.472], [2.592, 8.857, 0.369], [3.678, 8.964, 2.503], [2.564, 1.273, 7.081], [0.789, 8.167, 5.773], [5.365, 9.665, 4.306], [8.53, 2.148, 0.835], [8.401, 9.36, 7.087], [4.982, 2.443, 4.692], [8.112, 2.953, 6.684], [4.463, 0.516, 9.295], [6.343, 5.986, 0.51], [1.864, 6.248, 6.729], [5.95, 6.56, 3.528], [1.429, 1.297, 1.548], [6.711, 7.827, 5.566], [8.801, 5.522, 6.781], [1.863, 0.54, 9.3], [8.691, 7.546, 0.905], [7.307, 0.521, 5.375], [4.01, 4.573, 5.925], [3.258, 3.66, 2.657], [7.844, 4.271, 9.106], [5.519, 2.836, 7.328], [7.634, 9.159, 9.509], [8.115, 9.982, 2.351], [8.946, 8.163, 3.894], [2.839, 5.929, 9.178], [5.132, 8.164, 9.722], [1.046, 6.525, 1.594], [1.198, 2.922, 5.294], [5.862, 4.194, 2.053], [10.253, 1.433, 7.922], [3.552, 6.317, 1.963], [6.159, 8.348, 1.607], [10.306, 5.655, 9.497], [10.312, 0.565, 5.238], [5.994, 3.059, 9.955], [0.562, 9.165, 1.979], [7.895, 7.007, 8.709], [4.181, 1.625, 1.528], [2.416, 10.298, 4.612], [0.192, 3.152, 2.861], [9.197, 4.249, 4.63], [6.536, 4.559, 5.545], [1.393, 5.26, 4.042], [2.835, 8.573, 7.932], [8.834, 4.717, 1.218], [1.859, 3.892, 7.998]], "Si": [[0.438, 3.862, 4.246], [8.219, 4.366, 5.875], [8.675, 8.439, 8.43], [5.216, 3.495, 5.923]]}}, "run_times": ["melt and quench on the learned potential PET-MAD-S 1.6 (with VASP's single points, to correct its pressure), 6 runs (97 to 102 atoms): 5,295 to 8,649 s each on 4 vCPUs (AMD EPYC).", "r²SCAN+rVV10 relaxation in VASP, 6 runs (97 to 102 atoms): 232 to 544 s each on 16 vCPUs (AMD EPYC, Intel Xeon).", "r²SCAN response to a field in VASP, 4 runs (97 to 102 atoms): 439 to 1,080 s each on 16 vCPUs (AMD EPYC, Intel Xeon).", "r²SCAN+rVV10 force constants in VASP, 4 runs (97 to 102 atoms): 426 to 773 s each on 16 vCPUs (AMD EPYC).", "r²SCAN+rVV10 elastic constants in VASP, 6 runs (97 to 102 atoms): 624 to 1,234 s each on 16 vCPUs (AMD EPYC).", "HSE06 levels in VASP, 4 runs (97 to 102 atoms): 74 to 147 s each on 16 vCPUs (AMD EPYC, Intel Xeon).", "r²SCAN optical spectrum in VASP, 4 runs (97 to 102 atoms): 522 to 687 s each on 16 vCPUs (AMD EPYC)."]}